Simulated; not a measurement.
{"formula": "La6GaAl2", "space_group": "Immm", "property": "electric field gradients and quadrupole couplings", "method": {"name": "r²SCAN", "program": "dft", "known_error": "In our tests on 74 crystals, 83 quadrupole couplings of various elements lay typically 10% from the measured ones, and within 25% four times in five, though small ones can be far off."}, "notes": ["The gradients are for atoms at rest. Vzz is the tensor's principal value of largest size. A coupling is the size of eQVzz/h, for the isotope's tabulated quadrupole moment Q (Stone, IAEA, INDC(NDS)-0833, 2021). A site's number counts its element's sites in the structure's order."], "structure": {"cell": {"a": 10.362, "b": 10.339, "c": 10.774}, "sites": [["La", "8l", 0, 0.2828, 0.3288], ["La", "8m", 0.196, 0, 0.2541], ["La", "8n", 0.1728, 0.2622, 0], ["Ga", "2a", 0, 0, 0], ["Ga", "2c", 0.5, 0.5, 0], ["Al", "4e", 0.3649, 0, 0], ["Al", "4j", 0.5, 0, 0.3782]], "relaxed_in": "r²SCAN", "starting_structure": "a calculated one from the Alexandria database"}, "values": {"sites": {"La1": {"Vzz_1e21_V_per_m2": -8.53, "asymmetry": 0.25, "isotope": "139La", "quadrupole_coupling_size_MHz": 42.5, "highest_NQR_line_MHz": 9.05}, "La2": {"Vzz_1e21_V_per_m2": 16.4, "asymmetry": 0.49, "isotope": "139La", "quadrupole_coupling_size_MHz": 81.5, "highest_NQR_line_MHz": 17.0}, "La3": {"Vzz_1e21_V_per_m2": -14.6, "asymmetry": 0.17, "isotope": "139La", "quadrupole_coupling_size_MHz": 73.0, "highest_NQR_line_MHz": 15.6}, "Ga1": {"Vzz_1e21_V_per_m2": 1.17, "asymmetry": 0.06, "isotope": "69Ga", "quadrupole_coupling_size_MHz": 4.82, "highest_NQR_line_MHz": 2.41}, "Ga2": {"Vzz_1e21_V_per_m2": -4.08, "asymmetry": 0.68, "isotope": "69Ga", "quadrupole_coupling_size_MHz": 16.9, "highest_NQR_line_MHz": 9.07}, "Al1": {"Vzz_1e21_V_per_m2": 1.18, "asymmetry": 0.64, "Vzz_axis": "along a (towards a neighbouring Al)", "isotope": "27Al", "quadrupole_coupling_size_MHz": 4.19, "highest_NQR_line_MHz": 1.18}, "Al2": {"Vzz_1e21_V_per_m2": 0.41, "asymmetry": 0.72, "Vzz_axis": "along c (towards a neighbouring Al)", "isotope": "27Al", "quadrupole_coupling_size_MHz": 1.44, "highest_NQR_line_MHz": 0.399}}}, "ground_state": {"method": "r²SCAN", "program": "dft", "energy_above_hull_meV_per_atom": 85, "magnetic_order": "none"}, "notes_on_the_results": {"notes": ["By Löwdin's projections, Al1's p orbital along the axis of Vzz holds 0.70 electrons, and the two across it 0.79 each on average; Al2's p orbital along the axis of Vzz holds 0.74 electrons, and the two across it 0.83 each on average. These counts move charge from anions to cations, so they compare only between sites with like neighbours, and to about 0.03 electron. In our tests an imbalance of under 0.2 electron followed the gradient poorly.", "At La1, La2, La3, Ga1 and Ga2, a coarser mesh of k-points may change the gradient by up to a quarter, or by 0.04 × 10²¹ V/m² where it is small."]}, "run_times": {"this_property": ["r²SCAN single point with electric field gradients, 2 runs (18 atoms): 15 s (7×7×7 k-mesh) and 36 s (192 k-points) on 16 vCPUs.", "r²SCAN single point (18 atoms, 192 k-points): 34 s on 16 vCPUs (AMD EPYC).", "Together these used 23 vCPU-minutes."]}}